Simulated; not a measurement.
{"formula": "BiAsO3", "space_group": "P2_1/c", "property": "effective masses", "method": {"name": "r²SCAN+rVV10 without spin–orbit coupling or phonons, as the bare bands' conductivity masses, averaged over each edge's carriers at 300 K", "program": "The DFT code and BoltzTraP2 26.3.1", "known_error": "Without spin–orbit coupling, masses in compounds of Tl, Pb, Bi, Po or At can be far off, and in our tests on two lead chalcogenides were about four times the measured ones or more."}, "notes": ["By the lengths of its bonds it only just counts as layered, so the mass within its layers needn't be that of separate sheets.", "A carrier's mass is the harmonic mean over directions.", "The distance to the next band is the least at one k-point, among the states within 0.1 eV of the edge.", "Spin–orbit coupling on its heavy atoms can change the masses markedly.", "Coordinates of k are in the reciprocal axes of the conventional cell.", "The remaining notes are on the crystal's structure and ground state.", "Without spin–orbit coupling, a wide gap in r²SCAN+rVV10 of an oxide of Bi is typically within about 10% of the measured edge of absorption.", "With spin–orbit coupling a gap in r²SCAN+rVV10 is usually too narrow, so it needn't be nearer the real one than the gap without."], "values": {"electron_mass_mₑ": 0.62, "electron_masses_by_direction_mₑ": {"along b": 0.49, "at 17° from the normal to the bc plane": 0.58, "at 17° from c": 0.94}, "electron_mass_within_layers_mₑ": 0.71, "electron_density_of_states_mass_mₑ": 0.98, "effective_density_of_conduction_states_at_300_K_per_cm3": 2.4e+19, "conduction_bottom_at": "near k = (0.4, 0, −0.34)", "distance_to_the_next_conduction_band_eV": 0.0, "hole_mass_mₑ": 1.5, "hole_masses_by_direction_mₑ": {"at 14° from the normal to the bc plane": 1.2, "along b": 1.4, "at 14° from c": 2.5}, "hole_mass_within_layers_mₑ": 1.6, "hole_density_of_states_mass_mₑ": 1.6, "effective_density_of_valence_states_at_300_K_per_cm3": 5e+19, "valence_top_at": "zone-boundary point k = (0.5, 0, 0)", "distance_to_the_next_valence_band_eV": 0.16}, "structure": {"cell": {"a": 4.479, "b": 12.333, "c": 6.717, "beta": 126.4}, "sites": [["Bi", "4e", 0.195, 0.1465, 0.1725], ["As", "4e", 0.2698, 0.0793, 0.727], ["O", "4e", 0.0474, 0.5736, 0.6963], ["O", "4e", 0.0908, 0.1907, 0.5185], ["O", "4e", 0.3999, 0.6504, 0.494]], "relaxed_in": "r²SCAN+rVV10", "starting_structure": "a calculated one from the Alexandria database"}, "ground_state": {"method": "r²SCAN+rVV10", "program": "dft", "energy_above_hull_meV_per_atom": 0, "magnetic_order": "none"}, "run_times": {"this_property": ["r²SCAN+rVV10 single point with band energies, 6 runs (20 atoms, 30 k-points): from 14 s (bands at 68 k-points) to 26 s (bands at 320 k-points) on 16 vCPUs (AMD EPYC), summing to 2.2 min.", "r²SCAN+rVV10 single point with band energies (20 atoms, 30 k-points, bands at 1 k-point): 16 s on 4 vCPUs (AMD EPYC).", "BoltzTraP2, band interpolation and Boltzmann transport (20 atoms, 4 bands, 670 irreducible k-points): 25 s on 4 vCPUs (Intel Xeon).", "Together these used 38 vCPU-minutes."]}}